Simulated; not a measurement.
{"formula": "CuN3", "space_group": "I4_1/amd", "property": "the band gap in LAK, TASK, mTASK or HLE17, semilocal stand-ins for a hybrid", "method": {"name": "a meta-GGA made for gaps, starting from the crystal as relaxed in r²SCAN", "program": "VASP 6.6.1", "settings": {"functional": "mTASK"}, "run_in": "mTASK", "in_general": "Each meta-GGA is self-consistent on the ground state's structure and magnetic order, without spin–orbit coupling. In our tests against measured gaps, mean errors for s–p semiconductors and wide-gap insulators were: TASK +0.1 and −0.5 eV, mTASK +0.4 and +0.5, LAK −0.2 and −2.4, HLE17 −0.3 and −1.7, and r²SCAN −0.6 and −2.5. All were low for oxides with empty d shells, and TASK averaged −0.7 in oxides and fluorides. VASP gives the levels, and our own scripts find the band edges. Any check in GPAW calls Libxc through a wrapper of our own for LAK and HLE17, and makes some of its PAW files afresh."}, "values": {"band_gap_in_mTASK_in_eV": 1.8, "excess_of_the_least_direct_gap_over_the_band_gap_in_mTASK_in_eV": 0}, "structure": {"origin_choice": 2, "cell": {"a": 8.355, "c": 5.779}, "sites": [["Cu", "8c", 0, 0, 0], ["N", "8d", 0, 0, 0.5], ["N", "16h", 0, 0.0562, 0.6864]], "relaxed_in": "r²SCAN", "starting_structure": "a measured one from the Crystallography Open Database"}, "notes_on_the_results": {"notes": ["Band gap in mTASK, by VASP, on the structure that r²SCAN gave: 1.80 eV, direct, at Γ.", "Band gap in r²SCAN itself, by our DFT code in the ground state: 1.38 eV, direct, at Γ."]}, "run_times": {"this_calculation": ["VASP, mTASK ground state and band-edge search (16 atoms, 45 k-points): 3.1 min on 16 vCPUs (AMD EPYC)."]}}